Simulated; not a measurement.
{"formula": "YPt", "space_group": "Pnma", "property": "relaxed structure and ground state", "method": {"name": "r²SCAN+D3", "program": "dft", "in_general": "The crystal is relaxed with density functional theory in a plane-wave PAW code, using r²SCAN+D3, with spin. That is r²SCAN, a meta-GGA functional, with the D3(BJ) correction for dispersion forces. DFT starts from a learned potential's guess (PET-MAD or PET-OMat) where that lies near the starting structure, and from the starting structure too where the guess goes far. A few collinear magnetic orders are tried wherever a moment survives, and the relaxation keeps the starting symmetry unless such an order lowers it. All this is at 0 K, for perfectly ordered crystals, without zero-point energy, spin–orbit coupling or a Hubbard U. D3 adds an attraction between pairs of atoms, whose strength goes by their elements and their numbers of neighbours. It is used with Becke–Johnson damping and without its three-body term. D4 has one, but its pair terms differ too, since they depend on charges and have other fitted numbers. In the binding between layers, chains or molecules, that difference outweighed the triples in about half of 38 crystals that we compared. For some elements the pairs' strength can change abruptly with the number of neighbours, which put steps of up to 75 meV per atom in the energies of their measured crystals as we scaled the cells. Such steps turned up with Cr, Mn, Fe, Co, Ni, Ge, Mo, Tc, Ru, Pd, In, Sn, W, Re, Tl and Pb, though seldom with some of them."}, "values": {"volume_Å3_per_atom": 21.7, "density_g_per_cm3": 10.87, "formation_energy_eV_per_atom": -1.338, "band_gap_eV": 0.0, "magnetic_order": "none"}, "structure": {"cell": {"a": 7.013, "b": 4.48, "c": 5.524}, "sites": [["Y", "4c", 0.1824, 0.25, 0.1414], ["Pt", "4c", 0.0431, 0.25, 0.6545]], "relaxed_in": "r²SCAN+D3", "starting_structure": "a calculated one from the Materials Project", "before_relaxation": {"space_group": "Pnma", "cell": {"a": 7.046, "b": 4.514, "c": 5.552}, "sites": [["Y", "4c", 0.182, 0.25, 0.1396], ["Pt", "4c", 0.0428, 0.25, 0.6529]]}}, "notes_on_the_results": {"notes": ["Relaxed YPt: space group Pnma, 8 atoms in the primitive cell, 21.70 Å³ per atom, 10.87 g/cm³", "Neighbours: Y has 7 Pt at 2.86 to 3.01 Å and 8 Y (4 at 3.68, 2 at 3.71 and 2 at 3.74 Å). Pt has 7 Y at 2.86 to 3.01 Å and 2 Pt at 2.88 Å.", "Formation energy: −1.338 eV per atom, from hcp Y (space group P6_3/mmc, ferromagnetic in r²SCAN+D3, unlike the real metal; the moments lower it by about 40 meV per atom) and fcc Pt (space group Fm-3m).", "Magnetism: no moments. No lower state came from starting with parallel or opposed spins.", "Band gap (r²SCAN+D3): none, so it is a metal. The density of states at the Fermi level, averaged over about 0.1 eV, is 0.56 per eV per atom."]}, "run_times": {"this_calculation": ["r²SCAN+D3 single point, 10 runs (8 atoms): from 5 s (180 k-points, light settings) to 15 s (180 k-points, spin-polarised, light settings) on 4 vCPUs (AMD EPYC), summing to 97 s.", "r²SCAN+D3 single point, 2 runs (16 atoms, 96 k-points, spin-polarised, light settings): 11 to 42 s each on 16 vCPUs.", "r²SCAN+D3 relaxation (8 atoms, 224 k-points, 6 steps): 19 s on 16 vCPUs (Intel Xeon).", "r²SCAN+D3 single point with band energies (8 atoms, 240 k-points, bands at 240 k-points): 34 s on 16 vCPUs (Intel Xeon).", "s-dftd3, D3 dispersion energies at several volumes (8 atoms): 1 s on 4 vCPUs (AMD EPYC).", "Together these used 35 vCPU-minutes."]}}